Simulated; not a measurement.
{"material": "amorphous Nb₀.₉Sc₀.₁O₂.₄ on GaN", "family": "amorphous insulators on GaN and silicon carbide", "design": {"channel": "GaN", "host": "Nb", "guest": "Sc", "share": 0.1, "nitrogen": 0}, "what": "one periodic stack of amorphous Nb₀.₉Sc₀.₁O₂.₄ and GaN(0001), with two interfaces", "formula": "Ga120Nb27Sc3H18N120O81", "method": "Quenched from the melt with the learned potential PET-MAD, and partly relaxed in r²SCAN with the channel's inner planes held. The barriers use this stack's line-up, HSE06 edges for the channel, and dielectric-dependent PBE0 edges for the vibrating glass. The channel is two mirrored halves, whose backs are capped with hydrogen and face each other across a gap.", "check_against_measurements": {"summary": "Barriers for holes were compared with 18 photoemission values from three groups, mostly of simple oxides on GaN. A change of insulator within one group's values was 0.63 eV off, against 1.03 eV for predicting no change, but among the metal oxides alone it was hardly better than predicting no change. Barriers for electrons failed the same check (1.6 eV off, no better than no change), and oxynitrides, the interface's own dipole and the other properties are unchecked.", "properties": {"barrier for holes": {"bar": "missed, with an error in a change of 0.63 eV, where 0.5 was allowed and predicting no change gives 1.03", "least_change_taken_as_resolved": "0.65 eV"}}, "failed": {"barrier for electrons": "an error in a change of 1.63 eV, against a bar of 0.50 and 1.60 for predicting no change"}}, "known_limit": "Against 12 measured cases on GaN and SiC, ten of this method's conduction edges were within about 0.8 eV, as often high as low. MgO's was about 3 eV too low, and that of an oxide of Al and Ti 1.5 eV too high. So a change in the barrier for electrons between insulators was no better than predicting none.", "caveats": ["By our own rule, a cell is partly crystallised if its cations' strongest Bragg peak is over half a perfect crystal's. Glassy ones have 0.15 to 0.4 of it, and some lie between.", "The hybrid's gaps of these glasses can miss those of real films by about 2 eV either way. Silica's is 9.9 eV against a measured 8.9 (Afanas'ev and Stesmans, 2000), and MgO's barriers on GaN are 2.3 eV for holes and 0.1 for electrons, against a measured 1.2 and 2.8 (Supardan and colleagues, 2019)."], "quench_ps": 13.8, "partly_crystallised": false, "strongest_bragg_peak_of_the_cations": 0.387, "barriers_ev": {"electrons": 0.798, "holes": 1.475}, "r2scan_gap_at_one_k_point_ev": 2.141, "largest_force_left_ev_angstrom": 0.088, "structure_from_learned_potential": {"lattice_angstrom": [[9.567, 5.524, 0.0], [-9.567, 5.524, 0.0], [0.0, 0.0, 47.568]], "sites_fractional": [["Ga", 0.9996, 0.5039, 0.5922], ["Ga", 0.1677, 0.8326, 0.5902], ["Ga", 0.0, 0.0031, 0.5882], ["Ga", 0.1688, 0.3357, 0.5897], ["Ga", 0.3341, 0.6653, 0.5912], ["Ga", 0.3317, 0.1664, 0.5896], ["Ga", 0.4991, 0.4976, 0.5891], ["Ga", 0.6686, 0.8362, 0.5892], ["Ga", 0.4987, 0.0006, 0.5915], ["Ga", 0.6648, 0.3322, 0.5894], ["Ga", 0.8294, 0.6655, 0.5897], ["Ga", 0.8315, 0.1677, 0.5892], ["N", 0.1688, 0.6672, 0.5767], ["N", 0.3331, 0.0004, 0.5766], ["N", 0.1682, 0.1693, 0.5754], ["N", 0.3341, 0.5012, 0.5761], ["N", 0.4991, 0.8343, 0.5776], ["N", 0.4986, 0.3312, 0.5757], ["N", 0.6631, 0.6662, 0.5757], ["N", 0.8341, 0.0034, 0.5755], ["N", 0.6634, 0.1654, 0.5759], ["N", 0.8316, 0.4994, 0.5768], ["N", 0.9999, 0.8333, 0.5772], ["N", 0.0006, 0.3362, 0.5777], ["Ga", 0.1671, 0.6664, 0.5359], ["Ga", 0.3337, 0.0001, 0.5357], ["Ga", 0.1676, 0.1676, 0.535], ["Ga", 0.3336, 0.5005, 0.5354], ["Ga", 0.4994, 0.8334, 0.536], ["Ga", 0.4998, 0.3329, 0.5351], ["Ga", 0.666, 0.6664, 0.5351], ["Ga", 0.8333, 0.0006, 0.5349], ["Ga", 0.6656, 0.1662, 0.5353], ["Ga", 0.8334, 0.4997, 0.5357], ["Ga", 0.0003, 0.8331, 0.5356], ["Ga", 0.0003, 0.3343, 0.536], ["N", 0.0, 0.5, 0.5218], ["N", 0.1667, 0.8333, 0.5218], ["N", 0.0, 0.0, 0.5218], ["N", 0.1667, 0.3333, 0.5218], ["N", 0.3333, 0.6667, 0.5218], ["N", 0.3333, 0.1667, 0.5218], ["N", 0.5, 0.5, 0.5218], ["N", 0.6667, 0.8333, 0.5218], ["N", 0.5, 0.0, 0.5218], ["N", 0.6667, 0.3333, 0.5218], ["N", 0.8333, 0.6667, 0.5218], ["N", 0.8333, 0.1667, 0.5218], ["Ga", 0.0, 0.5, 0.4806], ["Ga", 0.1667, 0.8333, 0.4806], ["Ga", 0.0, 0.0, 0.4806], ["Ga", 0.1667, 0.3333, 0.4806], ["Ga", 0.3333, 0.6667, 0.4806], ["Ga", 0.3333, 0.1667, 0.4806], ["Ga", 0.5, 0.5, 0.4806], ["Ga", 0.6667, 0.8333, 0.4806], ["Ga", 0.5, 0.0, 0.4806], ["Ga", 0.6667, 0.3333, 0.4806], ["Ga", 0.8333, 0.6667, 0.4806], ["Ga", 0.8333, 0.1667, 0.4806], ["N", 0.1667, 0.6667, 0.4672], ["N", 0.3333, 1.0, 0.4672], ["N", 0.1667, 0.1667, 0.4672], ["N", 0.3333, 0.5, 0.4672], ["N", 0.5, 0.8333, 0.4672], ["N", 0.5, 0.3333, 0.4672], ["N", 0.6667, 0.6667, 0.4672], ["N", 0.8333, 1.0, 0.4672], ["N", 0.6667, 0.1667, 0.4672], ["N", 0.8333, 0.5, 0.4672], ["N", 0.0, 0.8333, 0.4672], ["N", 1.0, 0.3333, 0.4672], ["Ga", 0.1667, 0.6667, 0.426], ["Ga", 0.3333, 1.0, 0.426], ["Ga", 0.1667, 0.1667, 0.426], ["Ga", 0.3333, 0.5, 0.426], ["Ga", 0.5, 0.8333, 0.426], ["Ga", 0.5, 0.3333, 0.426], ["Ga", 0.6667, 0.6667, 0.426], ["Ga", 0.8333, 1.0, 0.426], ["Ga", 0.6667, 0.1667, 0.426], ["Ga", 0.8333, 0.5, 0.426], ["Ga", 0.0, 0.8333, 0.426], ["Ga", 1.0, 0.3333, 0.426], ["N", 0.0, 0.5, 0.4126], ["N", 0.1667, 0.8333, 0.4126], ["N", 0.0, 0.0, 0.4126], ["N", 0.1667, 0.3333, 0.4126], ["N", 0.3333, 0.6667, 0.4126], ["N", 0.3333, 0.1667, 0.4126], ["N", 0.5, 0.5, 0.4126], ["N", 0.6667, 0.8333, 0.4126], ["N", 0.5, 0.0, 0.4126], ["N", 0.6667, 0.3333, 0.4126], ["N", 0.8333, 0.6667, 0.4126], ["N", 0.8333, 0.1667, 0.4126], ["Ga", 0.0, 0.5, 0.3714], ["Ga", 0.1667, 0.8333, 0.3714], ["Ga", 0.0, 0.0, 0.3714], ["Ga", 0.1667, 0.3333, 0.3714], ["Ga", 0.3333, 0.6667, 0.3714], ["Ga", 0.3333, 0.1667, 0.3714], ["Ga", 0.5, 0.5, 0.3714], ["Ga", 0.6667, 0.8333, 0.3714], ["Ga", 0.5, 0.0, 0.3714], ["Ga", 0.6667, 0.3333, 0.3714], ["Ga", 0.8333, 0.6667, 0.3714], ["Ga", 0.8333, 0.1667, 0.3714], ["N", 0.1667, 0.6667, 0.358], ["N", 0.3333, 1.0, 0.358], ["N", 0.1667, 0.1667, 0.358], ["N", 0.3333, 0.5, 0.358], ["N", 0.5, 0.8333, 0.358], ["N", 0.5, 0.3333, 0.358], ["N", 0.6667, 0.6667, 0.358], ["N", 0.8333, 1.0, 0.358], ["N", 0.6667, 0.1667, 0.358], ["N", 0.8333, 0.5, 0.358], ["N", 0.0, 0.8333, 0.358], ["N", 1.0, 0.3333, 0.358], ["H", 0.3333, 1.0, 0.3365], ["H", 0.1667, 0.1667, 0.3365], ["H", 0.3333, 0.5, 0.3365], ["H", 0.5, 0.8333, 0.3365], ["H", 0.6667, 0.6667, 0.3365], ["H", 0.6667, 0.1667, 0.3365], ["H", 0.8333, 0.5, 0.3365], ["H", 0.0, 0.8333, 0.3365], ["H", 1.0, 0.3333, 0.3365], ["Ga", 0.9969, 0.4947, 0.0023], ["Ga", 0.1668, 0.8353, 0.0008], ["Ga", 0.9984, 0.9986, 0.9992], ["Ga", 0.1667, 0.3331, 0.0006], ["Ga", 0.333, 0.6711, 0.9994], ["Ga", 0.3357, 0.1694, 0.0001], ["Ga", 0.5011, 0.5007, 0.0022], ["Ga", 0.667, 0.8345, 0.0004], ["Ga", 0.5001, 0.0042, 0.9985], ["Ga", 0.6645, 0.3306, 0.003], ["Ga", 0.8327, 0.6587, 0.9967], ["Ga", 0.8335, 0.1657, 0.9995], ["N", 0.1637, 0.6652, 0.0132], ["N", 0.3345, 0.0028, 0.0137], ["N", 0.1661, 0.1645, 0.0128], ["N", 0.333, 0.5042, 0.0133], ["N", 0.5003, 0.8368, 0.0127], ["N", 0.4995, 0.3338, 0.015], ["N", 0.6714, 0.668, 0.0122], ["N", 0.8342, 0.9999, 0.0139], ["N", 0.6668, 0.1637, 0.0137], ["N", 0.8317, 0.499, 0.0144], ["N", 0.9953, 0.829, 0.0116], ["N", 0.0003, 0.3293, 0.014], ["Ga", 0.1667, 0.6666, 0.0546], ["Ga", 0.3343, 0.0009, 0.0545], ["Ga", 0.1665, 0.1659, 0.0542], ["Ga", 0.333, 0.501, 0.0545], ["Ga", 0.5002, 0.8343, 0.0541], ["Ga", 0.4996, 0.3329, 0.0554], ["Ga", 0.6686, 0.6674, 0.054], ["Ga", 0.8338, 0.0003, 0.0545], ["Ga", 0.6667, 0.1653, 0.0547], ["Ga", 0.8331, 0.5008, 0.055], ["Ga", 0.9986, 0.8324, 0.0537], ["Ga", 0.9998, 0.332, 0.0549], ["N", 0.0, 0.5, 0.0681], ["N", 0.1667, 0.8333, 0.0681], ["N", 0.0, 0.0, 0.0681], ["N", 0.1667, 0.3333, 0.0681], ["N", 0.3333, 0.6667, 0.0681], ["N", 0.3333, 0.1667, 0.0681], ["N", 0.5, 0.5, 0.0681], ["N", 0.6667, 0.8333, 0.0681], ["N", 0.5, 0.0, 0.0681], ["N", 0.6667, 0.3333, 0.0681], ["N", 0.8333, 0.6667, 0.0681], ["N", 0.8333, 0.1667, 0.0681], ["Ga", 0.0, 0.5, 0.1092], ["Ga", 0.1667, 0.8333, 0.1092], ["Ga", 0.0, 0.0, 0.1092], ["Ga", 0.1667, 0.3333, 0.1092], ["Ga", 0.3333, 0.6667, 0.1092], ["Ga", 0.3333, 0.1667, 0.1092], ["Ga", 0.5, 0.5, 0.1092], ["Ga", 0.6667, 0.8333, 0.1092], ["Ga", 0.5, 0.0, 0.1092], ["Ga", 0.6667, 0.3333, 0.1092], ["Ga", 0.8333, 0.6667, 0.1092], ["Ga", 0.8333, 0.1667, 0.1092], ["N", 0.1667, 0.6667, 0.1227], ["N", 0.3333, 1.0, 0.1227], ["N", 0.1667, 0.1667, 0.1227], ["N", 0.3333, 0.5, 0.1227], ["N", 0.5, 0.8333, 0.1227], ["N", 0.5, 0.3333, 0.1227], ["N", 0.6667, 0.6667, 0.1227], ["N", 0.8333, 1.0, 0.1227], ["N", 0.6667, 0.1667, 0.1227], ["N", 0.8333, 0.5, 0.1227], ["N", 0.0, 0.8333, 0.1227], ["N", 1.0, 0.3333, 0.1227], ["Ga", 0.1667, 0.6667, 0.1638], ["Ga", 0.3333, 1.0, 0.1638], ["Ga", 0.1667, 0.1667, 0.1638], ["Ga", 0.3333, 0.5, 0.1638], ["Ga", 0.5, 0.8333, 0.1638], ["Ga", 0.5, 0.3333, 0.1638], ["Ga", 0.6667, 0.6667, 0.1638], ["Ga", 0.8333, 1.0, 0.1638], ["Ga", 0.6667, 0.1667, 0.1638], ["Ga", 0.8333, 0.5, 0.1638], ["Ga", 0.0, 0.8333, 0.1638], ["Ga", 1.0, 0.3333, 0.1638], ["N", 0.0, 0.5, 0.1773], ["N", 0.1667, 0.8333, 0.1773], ["N", 0.0, 0.0, 0.1773], ["N", 0.1667, 0.3333, 0.1773], ["N", 0.3333, 0.6667, 0.1773], ["N", 0.3333, 0.1667, 0.1773], ["N", 0.5, 0.5, 0.1773], ["N", 0.6667, 0.8333, 0.1773], ["N", 0.5, 0.0, 0.1773], ["N", 0.6667, 0.3333, 0.1773], ["N", 0.8333, 0.6667, 0.1773], ["N", 0.8333, 0.1667, 0.1773], ["Ga", 0.0, 0.5, 0.2184], ["Ga", 0.1667, 0.8333, 0.2184], ["Ga", 0.0, 0.0, 0.2184], ["Ga", 0.1667, 0.3333, 0.2184], ["Ga", 0.3333, 0.6667, 0.2184], ["Ga", 0.3333, 0.1667, 0.2184], ["Ga", 0.5, 0.5, 0.2184], ["Ga", 0.6667, 0.8333, 0.2184], ["Ga", 0.5, 0.0, 0.2184], ["Ga", 0.6667, 0.3333, 0.2184], ["Ga", 0.8333, 0.6667, 0.2184], ["Ga", 0.8333, 0.1667, 0.2184], ["N", 0.1667, 0.6667, 0.2319], ["N", 0.3333, 1.0, 0.2319], ["N", 0.1667, 0.1667, 0.2319], ["N", 0.3333, 0.5, 0.2319], ["N", 0.5, 0.8333, 0.2319], ["N", 0.5, 0.3333, 0.2319], ["N", 0.6667, 0.6667, 0.2319], ["N", 0.8333, 1.0, 0.2319], ["N", 0.6667, 0.1667, 0.2319], ["N", 0.8333, 0.5, 0.2319], ["N", 0.0, 0.8333, 0.2319], ["N", 1.0, 0.3333, 0.2319], ["H", 0.3333, 1.0, 0.2533], ["H", 0.1667, 0.1667, 0.2533], ["H", 0.3333, 0.5, 0.2533], ["H", 0.5, 0.8333, 0.2533], ["H", 0.6667, 0.6667, 0.2533], ["H", 0.6667, 0.1667, 0.2533], ["H", 0.8333, 0.5, 0.2533], ["H", 0.0, 0.8333, 0.2533], ["H", 1.0, 0.3333, 0.2533], ["O", 0.7184, 0.612, 0.7805], ["O", 0.4338, 0.4894, 0.8092], ["O", 0.8511, 0.002, 0.8464], ["Nb", 0.5471, 0.1468, 0.7893], ["Sc", 0.1489, 0.6426, 0.6562], ["Nb", 0.4994, 0.3278, 0.653], ["O", 0.0114, 0.4965, 0.7765], ["O", 0.7747, 0.8838, 0.9067], ["Nb", 0.1488, 0.7045, 0.8772], ["Nb", 0.5143, 0.4795, 0.7796], ["Sc", 0.8942, 0.2295, 0.7016], ["O", 0.5937, 0.0001, 0.7759], ["O", 0.9497, 0.4407, 0.9653], ["O", 0.8252, 0.1429, 0.9608], ["O", 0.0276, 0.6033, 0.6967], ["O", 0.3812, 0.353, 0.7501], ["O", 0.181, 0.4903, 0.6706], ["O", 0.1885, 0.1398, 0.7896], ["O", 0.5527, 0.8577, 0.7221], ["Nb", 0.3098, 0.9777, 0.6571], ["Nb", 0.4475, 0.0482, 0.8652], ["O", 0.9728, 0.3078, 0.8579], ["O", 0.613, 0.4154, 0.6824], ["Nb", 0.8201, 0.5059, 0.6931], ["Nb", 0.2905, 0.164, 0.7587], ["Nb", 0.6687, 0.1542, 0.6537], ["O", 0.4806, 0.1486, 0.6707], ["O", 0.4081, 0.5491, 0.9182], ["O", 0.1874, 0.3379, 0.9616], ["O", 0.9756, 0.9959, 0.9599], ["O", 0.1719, 0.3028, 0.9016], ["O", 0.9905, 0.6529, 0.862], ["Nb", 0.9041, 0.305, 0.7689], ["Nb", 0.4973, 0.1945, 0.9348], ["Nb", 0.8265, 0.4481, 0.9409], ["O", 0.3316, 0.6388, 0.6302], ["O", 0.9135, 0.8363, 0.7292], ["O", 0.3979, 0.0704, 0.7617], ["Nb", 0.3462, 0.5126, 0.6577], ["O", 0.2161, 0.571, 0.8735], ["Nb", 0.9996, 0.3154, 0.8934], ["O", 0.4799, 0.0235, 0.9586], ["O", 0.0163, 0.7269, 0.7596], ["O", 0.8702, 0.9065, 0.6754], ["O", 0.3937, 0.4667, 0.865], ["O", 0.3643, 0.2082, 0.9614], ["O", 0.7422, 0.275, 0.7891], ["O", 0.2371, 0.6735, 0.7391], ["O", 0.0236, 0.0485, 0.6259], ["O", 0.6346, 0.3147, 0.6284], ["O", 0.286, 0.8784, 0.8593], ["Nb", 0.6943, 0.9782, 0.7469], ["O", 0.4095, 0.0375, 0.9094], ["O", 0.8578, 0.132, 0.9042], ["O", 0.9593, 0.1968, 0.7878], ["O", 0.0427, 0.1813, 0.6817], ["O", 0.4824, 0.4615, 0.6276], ["O", 0.1608, 0.1846, 0.8475], ["O", 0.0081, 0.5407, 0.6291], ["Nb", 0.2972, 0.2827, 0.8732], ["O", 0.4902, 0.0755, 0.825], ["O", 0.6576, 0.3123, 0.9642], ["O", 0.6791, 0.8542, 0.9616], ["O", 0.3985, 0.7835, 0.9056], ["O", 0.1954, 0.8616, 0.9629], ["Nb", 0.4074, 0.6418, 0.8857], ["O", 0.7569, 0.8714, 0.7644], ["O", 0.4963, 0.0125, 0.6309], ["O", 0.7658, 0.1786, 0.7392], ["Sc", 0.0185, 0.0908, 0.8154], ["O", 0.7999, 0.6696, 0.6271], ["O", 0.8867, 0.0588, 0.7242], ["O", 0.2953, 0.8393, 0.6784], ["O", 0.8311, 0.6032, 0.9575], ["O", 0.4909, 0.4869, 0.9637], ["Nb", 0.3442, 0.3815, 0.9405], ["O", 0.8228, 0.4985, 0.7316], ["O", 0.1679, 0.0214, 0.6733], ["O", 0.7112, 0.0698, 0.6809], ["O", 0.1975, 0.8415, 0.6288], ["O", 0.9457, 0.4443, 0.9098], ["O", 0.5138, 0.3019, 0.789], ["O", 0.5722, 0.7744, 0.8663], ["O", 0.8191, 0.6596, 0.6808], ["Nb", 0.4048, 0.673, 0.7302], ["O", 0.3214, 0.158, 0.6294], ["O", 0.4786, 0.6206, 0.7586], ["O", 0.4129, 0.1966, 0.8642], ["O", 0.1505, 0.7579, 0.9144], ["Nb", 0.0384, 0.5902, 0.74], ["O", 0.5509, 0.6499, 0.6649], ["O", 0.3343, 0.3306, 0.6702], ["Nb", 0.3188, 0.8453, 0.9391], ["Nb", 0.1473, 0.1708, 0.6516], ["O", 0.1663, 0.0815, 0.729], ["O", 0.6168, 0.0484, 0.872], ["Nb", 0.8266, 0.9937, 0.9419], ["O", 0.8039, 0.3299, 0.6774], ["O", 0.7968, 0.1725, 0.627], ["O", 0.3784, 0.5598, 0.7018], ["O", 0.6581, 0.3153, 0.9151], ["O", 0.7017, 0.8538, 0.6268], ["O", 0.9993, 0.3851, 0.7312], ["O", 0.1959, 0.3375, 0.6287], ["Nb", 0.8752, 0.7797, 0.7699], ["Nb", 0.7367, 0.7507, 0.6534], ["O", 0.9558, 0.8945, 0.7994], ["Nb", 0.7309, 0.9586, 0.8749], ["Nb", 0.9912, 0.9896, 0.7062], ["O", 0.335, 0.7173, 0.9614], ["O", 0.3928, 0.2801, 0.9128]]}, "structure_after_r2scan": {"lattice_angstrom": [[9.567, 5.524, 0.0], [-9.567, 5.524, 0.0], [0.0, 0.0, 47.568]], "sites_fractional": [["Ga", 0.0001, 0.5028, 0.5924], ["Ga", 0.1679, 0.8318, 0.5898], ["Ga", 0.0003, 0.0029, 0.5882], ["Ga", 0.169, 0.3355, 0.5899], ["Ga", 0.3343, 0.664, 0.5914], ["Ga", 0.3314, 0.1651, 0.5893], ["Ga", 0.4999, 0.497, 0.5892], ["Ga", 0.6692, 0.8352, 0.5892], ["Ga", 0.4984, 0.9994, 0.591], ["Ga", 0.6652, 0.3312, 0.5893], ["Ga", 0.8304, 0.6657, 0.59], ["Ga", 0.8313, 0.167, 0.5891], ["N", 0.1692, 0.6663, 0.5768], ["N", 0.3331, 0.9997, 0.5764], ["N", 0.1686, 0.1695, 0.5755], ["N", 0.3349, 0.5003, 0.5763], ["N", 0.4995, 0.8331, 0.5777], ["N", 0.4987, 0.3306, 0.5758], ["N", 0.6642, 0.6655, 0.5759], ["N", 0.8342, 0.0027, 0.5756], ["N", 0.6634, 0.1646, 0.5759], ["N", 0.8323, 0.4994, 0.5771], ["N", 0.0003, 0.8334, 0.5772], ["N", 0.0007, 0.3352, 0.5777], ["Ga", 0.1672, 0.6663, 0.5359], ["Ga", 0.3337, 0.0001, 0.5355], ["Ga", 0.1675, 0.1678, 0.535], ["Ga", 0.3336, 0.5004, 0.5355], ["Ga", 0.4993, 0.8332, 0.536], ["Ga", 0.4998, 0.3329, 0.5351], ["Ga", 0.6662, 0.6664, 0.5352], ["Ga", 0.8333, 0.0006, 0.5349], ["Ga", 0.6656, 0.1661, 0.5352], ["Ga", 0.8336, 0.4999, 0.5359], ["Ga", 0.0002, 0.8331, 0.5356], ["Ga", 0.0004, 0.3342, 0.5361], ["N", 0.0, 0.5, 0.5218], ["N", 0.1667, 0.8333, 0.5218], ["N", 0.0, 0.0, 0.5218], ["N", 0.1667, 0.3333, 0.5218], ["N", 0.3333, 0.6667, 0.5218], ["N", 0.3333, 0.1667, 0.5218], ["N", 0.5, 0.5, 0.5218], ["N", 0.6667, 0.8333, 0.5218], ["N", 0.5, 0.0, 0.5218], ["N", 0.6667, 0.3333, 0.5218], ["N", 0.8333, 0.6667, 0.5218], ["N", 0.8333, 0.1667, 0.5218], ["Ga", 0.0, 0.5, 0.4806], ["Ga", 0.1667, 0.8333, 0.4806], ["Ga", 0.0, 0.0, 0.4806], ["Ga", 0.1667, 0.3333, 0.4806], ["Ga", 0.3333, 0.6667, 0.4806], ["Ga", 0.3333, 0.1667, 0.4806], ["Ga", 0.5, 0.5, 0.4806], ["Ga", 0.6667, 0.8333, 0.4806], ["Ga", 0.5, 0.0, 0.4806], ["Ga", 0.6667, 0.3333, 0.4806], ["Ga", 0.8333, 0.6667, 0.4806], ["Ga", 0.8333, 0.1667, 0.4806], ["N", 0.1667, 0.6667, 0.4672], ["N", 0.3333, 1.0, 0.4672], ["N", 0.1667, 0.1667, 0.4672], ["N", 0.3333, 0.5, 0.4672], ["N", 0.5, 0.8333, 0.4672], ["N", 0.5, 0.3333, 0.4672], ["N", 0.6667, 0.6667, 0.4672], ["N", 0.8333, 1.0, 0.4672], ["N", 0.6667, 0.1667, 0.4672], ["N", 0.8333, 0.5, 0.4672], ["N", 0.0, 0.8333, 0.4672], ["N", 1.0, 0.3333, 0.4672], ["Ga", 0.1667, 0.6667, 0.426], ["Ga", 0.3333, 1.0, 0.426], ["Ga", 0.1667, 0.1667, 0.426], ["Ga", 0.3333, 0.5, 0.426], ["Ga", 0.5, 0.8333, 0.426], ["Ga", 0.5, 0.3333, 0.426], ["Ga", 0.6667, 0.6667, 0.426], ["Ga", 0.8333, 1.0, 0.426], ["Ga", 0.6667, 0.1667, 0.426], ["Ga", 0.8333, 0.5, 0.426], ["Ga", 0.0, 0.8333, 0.426], ["Ga", 1.0, 0.3333, 0.426], ["N", 0.0, 0.5, 0.4126], ["N", 0.1667, 0.8333, 0.4126], ["N", 0.0, 0.0, 0.4126], ["N", 0.1667, 0.3333, 0.4126], ["N", 0.3333, 0.6667, 0.4126], ["N", 0.3333, 0.1667, 0.4126], ["N", 0.5, 0.5, 0.4126], ["N", 0.6667, 0.8333, 0.4126], ["N", 0.5, 0.0, 0.4126], ["N", 0.6667, 0.3333, 0.4126], ["N", 0.8333, 0.6667, 0.4126], ["N", 0.8333, 0.1667, 0.4126], ["Ga", 0.0, 0.5, 0.3714], ["Ga", 0.1667, 0.8333, 0.3714], ["Ga", 0.0, 0.0, 0.3714], ["Ga", 0.1667, 0.3333, 0.3714], ["Ga", 0.3333, 0.6667, 0.3714], ["Ga", 0.3333, 0.1667, 0.3714], ["Ga", 0.5, 0.5, 0.3714], ["Ga", 0.6667, 0.8333, 0.3714], ["Ga", 0.5, 0.0, 0.3714], ["Ga", 0.6667, 0.3333, 0.3714], ["Ga", 0.8333, 0.6667, 0.3714], ["Ga", 0.8333, 0.1667, 0.3714], ["N", 0.1667, 0.6667, 0.358], ["N", 0.3333, 1.0, 0.358], ["N", 0.1667, 0.1667, 0.358], ["N", 0.3333, 0.5, 0.358], ["N", 0.5, 0.8333, 0.358], ["N", 0.5, 0.3333, 0.358], ["N", 0.6667, 0.6667, 0.358], ["N", 0.8333, 1.0, 0.358], ["N", 0.6667, 0.1667, 0.358], ["N", 0.8333, 0.5, 0.358], ["N", 0.0, 0.8333, 0.358], ["N", 1.0, 0.3333, 0.358], ["H", 0.3333, 1.0, 0.3365], ["H", 0.1667, 0.1667, 0.3365], ["H", 0.3333, 0.5, 0.3365], ["H", 0.5, 0.8333, 0.3365], ["H", 0.6667, 0.6667, 0.3365], ["H", 0.6667, 0.1667, 0.3365], ["H", 0.8333, 0.5, 0.3365], ["H", 0.0, 0.8333, 0.3365], ["H", 1.0, 0.3333, 0.3365], ["Ga", 0.9965, 0.4946, 0.0019], ["Ga", 0.1673, 0.8357, 0.0007], ["Ga", 0.9987, 0.9989, 0.999], ["Ga", 0.1672, 0.3331, 0.0004], ["Ga", 0.333, 0.6718, 0.9993], ["Ga", 0.336, 0.1689, 0.0], ["Ga", 0.5008, 0.5005, 0.002], ["Ga", 0.6674, 0.8352, 0.0001], ["Ga", 0.5, 0.004, 0.9985], ["Ga", 0.6647, 0.3305, 0.0027], ["Ga", 0.8326, 0.6585, 0.9965], ["Ga", 0.8333, 0.1656, 0.9993], ["N", 0.1634, 0.6652, 0.0132], ["N", 0.3351, 0.003, 0.0138], ["N", 0.1667, 0.1647, 0.0128], ["N", 0.3333, 0.5045, 0.0131], ["N", 0.5007, 0.837, 0.0127], ["N", 0.4998, 0.3339, 0.0149], ["N", 0.671, 0.668, 0.012], ["N", 0.8347, 0.0002, 0.0139], ["N", 0.6671, 0.1638, 0.0137], ["N", 0.8316, 0.4988, 0.0144], ["N", 0.9954, 0.8292, 0.0117], ["N", 0.0006, 0.3295, 0.0138], ["Ga", 0.1665, 0.6666, 0.0545], ["Ga", 0.3344, 0.001, 0.0545], ["Ga", 0.1665, 0.1659, 0.0542], ["Ga", 0.333, 0.501, 0.0544], ["Ga", 0.5003, 0.8345, 0.0541], ["Ga", 0.4996, 0.333, 0.0553], ["Ga", 0.6686, 0.6675, 0.0539], ["Ga", 0.8338, 0.0005, 0.0544], ["Ga", 0.6666, 0.1653, 0.0546], ["Ga", 0.8331, 0.5008, 0.0549], ["Ga", 0.9985, 0.8324, 0.0536], ["Ga", 0.9997, 0.332, 0.0547], ["N", 0.0, 0.5, 0.0681], ["N", 0.1667, 0.8333, 0.0681], ["N", 0.0, 0.0, 0.0681], ["N", 0.1667, 0.3333, 0.0681], ["N", 0.3333, 0.6667, 0.0681], ["N", 0.3333, 0.1667, 0.0681], ["N", 0.5, 0.5, 0.0681], ["N", 0.6667, 0.8333, 0.0681], ["N", 0.5, 0.0, 0.0681], ["N", 0.6667, 0.3333, 0.0681], ["N", 0.8333, 0.6667, 0.0681], ["N", 0.8333, 0.1667, 0.0681], ["Ga", 0.0, 0.5, 0.1092], ["Ga", 0.1667, 0.8333, 0.1092], ["Ga", 0.0, 0.0, 0.1092], ["Ga", 0.1667, 0.3333, 0.1092], ["Ga", 0.3333, 0.6667, 0.1092], ["Ga", 0.3333, 0.1667, 0.1092], ["Ga", 0.5, 0.5, 0.1092], ["Ga", 0.6667, 0.8333, 0.1092], ["Ga", 0.5, 0.0, 0.1092], ["Ga", 0.6667, 0.3333, 0.1092], ["Ga", 0.8333, 0.6667, 0.1092], ["Ga", 0.8333, 0.1667, 0.1092], ["N", 0.1667, 0.6667, 0.1227], ["N", 0.3333, 1.0, 0.1227], ["N", 0.1667, 0.1667, 0.1227], ["N", 0.3333, 0.5, 0.1227], ["N", 0.5, 0.8333, 0.1227], ["N", 0.5, 0.3333, 0.1227], ["N", 0.6667, 0.6667, 0.1227], ["N", 0.8333, 1.0, 0.1227], ["N", 0.6667, 0.1667, 0.1227], ["N", 0.8333, 0.5, 0.1227], ["N", 0.0, 0.8333, 0.1227], ["N", 1.0, 0.3333, 0.1227], ["Ga", 0.1667, 0.6667, 0.1638], ["Ga", 0.3333, 1.0, 0.1638], ["Ga", 0.1667, 0.1667, 0.1638], ["Ga", 0.3333, 0.5, 0.1638], ["Ga", 0.5, 0.8333, 0.1638], ["Ga", 0.5, 0.3333, 0.1638], ["Ga", 0.6667, 0.6667, 0.1638], ["Ga", 0.8333, 1.0, 0.1638], ["Ga", 0.6667, 0.1667, 0.1638], ["Ga", 0.8333, 0.5, 0.1638], ["Ga", 0.0, 0.8333, 0.1638], ["Ga", 1.0, 0.3333, 0.1638], ["N", 0.0, 0.5, 0.1773], ["N", 0.1667, 0.8333, 0.1773], ["N", 0.0, 0.0, 0.1773], ["N", 0.1667, 0.3333, 0.1773], ["N", 0.3333, 0.6667, 0.1773], ["N", 0.3333, 0.1667, 0.1773], ["N", 0.5, 0.5, 0.1773], ["N", 0.6667, 0.8333, 0.1773], ["N", 0.5, 0.0, 0.1773], ["N", 0.6667, 0.3333, 0.1773], ["N", 0.8333, 0.6667, 0.1773], ["N", 0.8333, 0.1667, 0.1773], ["Ga", 0.0, 0.5, 0.2184], ["Ga", 0.1667, 0.8333, 0.2184], ["Ga", 0.0, 0.0, 0.2184], ["Ga", 0.1667, 0.3333, 0.2184], ["Ga", 0.3333, 0.6667, 0.2184], ["Ga", 0.3333, 0.1667, 0.2184], ["Ga", 0.5, 0.5, 0.2184], ["Ga", 0.6667, 0.8333, 0.2184], ["Ga", 0.5, 0.0, 0.2184], ["Ga", 0.6667, 0.3333, 0.2184], ["Ga", 0.8333, 0.6667, 0.2184], ["Ga", 0.8333, 0.1667, 0.2184], ["N", 0.1667, 0.6667, 0.2319], ["N", 0.3333, 1.0, 0.2319], ["N", 0.1667, 0.1667, 0.2319], ["N", 0.3333, 0.5, 0.2319], ["N", 0.5, 0.8333, 0.2319], ["N", 0.5, 0.3333, 0.2319], ["N", 0.6667, 0.6667, 0.2319], ["N", 0.8333, 1.0, 0.2319], ["N", 0.6667, 0.1667, 0.2319], ["N", 0.8333, 0.5, 0.2319], ["N", 0.0, 0.8333, 0.2319], ["N", 1.0, 0.3333, 0.2319], ["H", 0.3333, 1.0, 0.2533], ["H", 0.1667, 0.1667, 0.2533], ["H", 0.3333, 0.5, 0.2533], ["H", 0.5, 0.8333, 0.2533], ["H", 0.6667, 0.6667, 0.2533], ["H", 0.6667, 0.1667, 0.2533], ["H", 0.8333, 0.5, 0.2533], ["H", 0.0, 0.8333, 0.2533], ["H", 1.0, 0.3333, 0.2533], ["O", 0.7268, 0.5958, 0.7788], ["O", 0.4557, 0.4663, 0.8122], ["O", 0.8465, 0.994, 0.8464], ["Nb", 0.5386, 0.1164, 0.7877], ["Sc", 0.1575, 0.6419, 0.655], ["Nb", 0.4997, 0.3229, 0.6523], ["O", 0.003, 0.4766, 0.7761], ["O", 0.7738, 0.8836, 0.9068], ["Nb", 0.1379, 0.6916, 0.8792], ["Nb", 0.523, 0.4656, 0.7802], ["Sc", 0.8862, 0.2132, 0.7011], ["O", 0.5905, 0.977, 0.775], ["O", 0.9507, 0.4439, 0.9649], ["O", 0.8248, 0.144, 0.9606], ["O", 0.0246, 0.5929, 0.6966], ["O", 0.3783, 0.3459, 0.7517], ["O", 0.2036, 0.5078, 0.6742], ["O", 0.1899, 0.1275, 0.7904], ["O", 0.5548, 0.8315, 0.7219], ["Nb", 0.3082, 0.9746, 0.6566], ["Nb", 0.4399, 0.0358, 0.864], ["O", 0.9648, 0.3037, 0.8579], ["O", 0.6097, 0.4068, 0.6822], ["Nb", 0.8172, 0.4969, 0.6932], ["Nb", 0.2976, 0.1569, 0.7599], ["Nb", 0.6657, 0.1464, 0.6536], ["O", 0.4794, 0.1434, 0.6703], ["O", 0.4075, 0.5448, 0.9185], ["O", 0.1875, 0.3341, 0.9617], ["O", 0.9769, 0.9974, 0.9599], ["O", 0.1686, 0.2942, 0.9012], ["O", 0.981, 0.6436, 0.8638], ["Nb", 0.8962, 0.2866, 0.7686], ["Nb", 0.496, 0.189, 0.9344], ["Nb", 0.8243, 0.4474, 0.9407], ["O", 0.3305, 0.6372, 0.6304], ["O", 0.9289, 0.8335, 0.7289], ["O", 0.3867, 0.0417, 0.7615], ["Nb", 0.3575, 0.5159, 0.6587], ["O", 0.2005, 0.553, 0.8763], ["Nb", 0.9998, 0.3164, 0.8929], ["O", 0.4809, 0.0222, 0.959], ["O", 0.0206, 0.7106, 0.7586], ["O", 0.8803, 0.9013, 0.675], ["O", 0.3838, 0.4607, 0.865], ["O", 0.3637, 0.2042, 0.9613], ["O", 0.7326, 0.2511, 0.7887], ["O", 0.2359, 0.6439, 0.7383], ["O", 0.0241, 0.0473, 0.6259], ["O", 0.6353, 0.3103, 0.6282], ["O", 0.2771, 0.8646, 0.8609], ["Nb", 0.6962, 0.9581, 0.7459], ["O", 0.4041, 0.0286, 0.9102], ["O", 0.8585, 0.1325, 0.9042], ["O", 0.9532, 0.1777, 0.7872], ["O", 0.0421, 0.1787, 0.6815], ["O", 0.4904, 0.4655, 0.6279], ["O", 0.1557, 0.1774, 0.8474], ["O", 0.0108, 0.5308, 0.6297], ["Nb", 0.2915, 0.2753, 0.8728], ["O", 0.4792, 0.0531, 0.8244], ["O", 0.6588, 0.3114, 0.9641], ["O", 0.6809, 0.8557, 0.9616], ["O", 0.3833, 0.7709, 0.9057], ["O", 0.1952, 0.8641, 0.9631], ["Nb", 0.4002, 0.6321, 0.886], ["O", 0.7624, 0.8554, 0.7633], ["O", 0.4925, 0.008, 0.6305], ["O", 0.7597, 0.1592, 0.739], ["Sc", 0.0165, 0.0751, 0.8144], ["O", 0.8093, 0.6706, 0.628], ["O", 0.8857, 0.0454, 0.7235], ["O", 0.2922, 0.837, 0.6783], ["O", 0.8281, 0.6018, 0.9577], ["O", 0.4901, 0.4821, 0.9636], ["Nb", 0.3436, 0.3758, 0.9405], ["O", 0.8188, 0.4826, 0.7314], ["O", 0.1708, 0.0225, 0.6735], ["O", 0.7042, 0.0567, 0.6805], ["O", 0.1955, 0.8385, 0.6285], ["O", 0.9423, 0.4427, 0.9096], ["O", 0.5073, 0.275, 0.7853], ["O", 0.5654, 0.7691, 0.8674], ["O", 0.8073, 0.6487, 0.6828], ["Nb", 0.4085, 0.6474, 0.7319], ["O", 0.3208, 0.1568, 0.6291], ["O", 0.4791, 0.6077, 0.763], ["O", 0.4038, 0.1822, 0.8644], ["O", 0.1414, 0.754, 0.9158], ["Nb", 0.0398, 0.5719, 0.7386], ["O", 0.5508, 0.6565, 0.6659], ["O", 0.3353, 0.3276, 0.6695], ["Nb", 0.3151, 0.8436, 0.9388], ["Nb", 0.1481, 0.1716, 0.6512], ["O", 0.1729, 0.0833, 0.7296], ["O", 0.6105, 0.0414, 0.873], ["Nb", 0.8284, 0.9954, 0.9418], ["O", 0.7988, 0.3186, 0.6775], ["O", 0.7939, 0.1648, 0.627], ["O", 0.3942, 0.532, 0.7051], ["O", 0.6545, 0.3116, 0.9147], ["O", 0.7034, 0.8471, 0.6268], ["O", 0.9917, 0.3683, 0.7305], ["O", 0.1942, 0.3382, 0.6291], ["Nb", 0.883, 0.7656, 0.769], ["Nb", 0.7417, 0.7492, 0.6537], ["O", 0.9581, 0.8785, 0.7991], ["Nb", 0.7276, 0.9544, 0.8749], ["Nb", 0.0025, 0.9866, 0.7061], ["O", 0.3339, 0.7177, 0.9616], ["O", 0.3909, 0.2751, 0.9125]]}, "definitions": "The barrier for holes is the channel's valence edge less the insulator's, and that for electrons is the insulator's conduction edge less the channel's. By our own rule, the glass's valence edge passes over one filled level for every 20 anions, which in oxides usually puts it 0.2 to 0.7 eV under the highest, and with nitrogen can put it further. Its conduction edge passes over up to as many empty levels that are spread over fewer than ten atoms.", "run_times": ["r²SCAN and HSE06 on the channel's crystal (4 atoms): 11 s on 16 vCPUs (Intel Xeon).", "melt, quench and vibrations of the glass with PET-MAD, 6 runs (102 atoms): 826 to 1,678 s each on 4 vCPUs (AMD EPYC, Intel Xeon).", "r²SCAN relaxation of the glass in the DFT code, 6 runs (102 atoms): 285 to 1,384 s each on 16 vCPUs (AMD EPYC, Intel Xeon).", "levels of the glass in the DFT code, once with HSE06 and twice with dielectric-dependent PBE0, 6 runs (102 atoms): 397 to 755 s each on 16 vCPUs (AMD EPYC, Intel Xeon).", "melt and quench of the insulator on the channel with PET-MAD, 10 runs (279 atoms): 1,166 to 1,823 s each on 16 vCPUs (AMD EPYC).", "r²SCAN relaxation of the stack in the DFT code, 10 runs (369 atoms): 502 to 1,402 s each on 16 vCPUs (AMD EPYC, Intel Xeon)."]}